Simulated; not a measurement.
{"formula": "BaCaLa2Se4", "space_group": "P2/m", "property": "optical response and colour of a metal", "method": {"name": "r²SCAN+rVV10", "program": "dft", "known_error": "In our tests on 21 metals, its reflectance near 633 nm missed the measured one by 4 percentage points in the median, but by 19 to 28 in copper, TiN and AuAl₂, and in an earlier test by 38 in VN."}, "notes": ["The spectrum is that of independent particles, without local fields or spin–orbit coupling. The free electrons' damping isn't calculated, but taken as 0.1 eV. The transitions between bands are smeared by 0.1 eV, and their lifetimes, which would smooth peaks and dips, are left out.", "A reflectance is a flat surface's at normal incidence, and the colour is that of its mirror reflection in daylight. They and ε are means over polarisations. The film is free-standing and has that mean ε, and the sunlight is AM1.5G. The sphere is far smaller than the wavelength, and a value for a range is a mean over photon energy. The dip is the lowest clear local minimum from 390 to 750 nm, and its place is only rough.", "r²SCAN+rVV10 misplaces the f levels of La, so the transitions from or to them are unreliable.", "The lowest plasmon is taken as the first energy at which ε₁ rises through zero with an ε₂ under 2, or under 5 if that zero is sharp. The strongest peak of energy loss can lie far higher. Over 8 eV ε₁ often grazes zero, so the plasmon can be many eV wide, and another zero could have counted. Its energy hasn't been tested against measurement."], "structure": {"cell": {"a": 7.542, "b": 4.326, "c": 7.605, "beta": 109.03}, "sites": [["Ba", "1a", 0, 0, 0], ["Ca", "1e", 0.5, 0.5, 0], ["La", "1f", 0, 0.5, 0.5], ["La", "1g", 0.5, 0, 0.5], ["Se", "2m", 0.2628, 0, 0.7505], ["Se", "2n", 0.2662, 0.5, 0.2599]], "relaxed_in": "r²SCAN+rVV10", "starting_structure": "a calculated one from the Alexandria database"}, "values": {"unscreened_plasma_energy_of_free_electrons_eV": 3.65, "least_unscreened_plasma_energy_over_polarisations_eV": 3.38, "polarisation_of_plasmon_and_onset": "in the direction in which the crystal conducts best", "lowest_plasmon_eV": 11.86, "interband_onset_eV": null, "reflectance_percent": {"450 nm": 11, "550 nm": 9, "633 nm": 13, "650 nm": 13}, "permittivity_at_633_nm": {"ε1": 1.3, "ε2": 2.1}, "dip_in_reflectance": {"wavelength_nm": 500, "reflectance_percent": 9}, "interband_ε2": {"0.5 eV": 6.7, "0.75 eV": 5.4, "1 eV": 1.9, "1.25 eV": 1.3, "1.5 eV": 1.6, "2 eV": 1.8, "3 eV": 0.59, "5 eV": 7.0}, "colour_CIELAB": {"L*": 38, "a*": 8, "b*": -1, "C*": 9}, "sunlight_absorbed_by_an_opaque_piece_percent": 63, "daylight_through_a_10_nm_film_percent": 84, "width_of_hyperbolic_range_eV": 0.0, "absorption_of_a_small_sphere_in_water_um2_per_um3": {"400 to 700 nm": 9.0, "700 to 1350 nm": 28}, "mean_interband_ε2_from_800_to_2500_nm": 3.2}, "ground_state": {"method": "r²SCAN+rVV10", "program": "dft", "energy_above_hull_meV_per_atom": 72, "magnetic_order": "none"}, "notes_on_the_results": {"notes": ["The free electrons' plasma energy is 3.65 eV (3.8 along b, 3.7 along a and 3.4 perpendicular to the ab plane). The plasmon is given for light polarised in the direction in which the crystal conducts best. That polarisation's ε₁ first rises through zero at 1.68 eV, but with an ε₂ of 2.4 that is too damped to count as a plasmon. With such a loss a zero counts only if its width is under a fifth of its energy, and this one's width is 0.72 eV. The lowest zero that is sharp, or has little loss, is the plasmon at 11.86 eV.", "Up to 8 eV, the mean ε₂ of the transitions between bands has local peaks of 2.1 at 1.8 eV and 8.4 at 6.6 eV. For light polarised in the direction in which the crystal conducts best, the ε₂ of the transitions between bands is already over 1 at 0.3 eV, the lowest energy that is looked at, so no onset is given. But it falls under 1 higher up. Counting only energies below 5 eV, it stays there longest from 2.41 eV, and that stretch ends at 3.33 eV. A clear window, in which it stays under 1 just above the plasmon, is looked for only where the plasmon lies under 5 eV.", "At 633 nm, by axis, ε is 0.85 + 3.0i at 6° from a, 0.90 + 2.3i along b and 2.3 + 0.82i nearly perpendicular to the ab plane. Depending on the polarisation, the reflectance runs from 5 to 19%, a contrast of 14 points.", "Between 0.5 and 5 eV, a small sphere of it in water absorbs with its most prominent peak at 1.29 eV, where its cross-section for each volume is 72 μm² per μm³ and ε is −3.4 + 1.6i for the polarisation that absorbs most. The sphere's plasmon needs ε₁ near −3.5 and a small ε₂.", "From 1.52 eV to 1.68 eV, ε₁ is negative for one polarisation and positive for another, and that is the widest of several such stretches. But to count as hyperbolic it has to be larger in size than ε₂ in both, and no such range is 0.05 eV wide. Within that stretch it comes nearest at 1.58 eV, where ε is −0.57 + 1.6i nearly perpendicular to the ab plane and 0.73 + 2.0i at 8° from a."]}, "run_times": {"this_property": ["r²SCAN+rVV10 single point with independent-particle optics (8 atoms, 250 k-points, 152 bands, k·p interpolation between the k-points): 86 s on 16 vCPUs (AMD EPYC)."]}}